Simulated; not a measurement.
{"formula": "C2H5N5", "space_group": "P3_1", "property": "electric field gradients and quadrupole couplings", "method": {"name": "r²SCAN+rVV10", "program": "dft", "known_error": "In our tests on 74 crystals, 83 quadrupole couplings of various elements lay typically 10% from the measured ones, and within 25% four times in five, though small ones can be far off."}, "notes": ["The gradients are for atoms at rest. Vzz is the tensor's principal value of largest size. A coupling is the size of eQVzz/h, for the isotope's tabulated quadrupole moment Q (Stone, IAEA, INDC(NDS)-0833, 2021). A site's number counts its element's sites in the structure's order.", "Our tests had no ²H, and no ¹⁴N in a molecule. Where water or a CH₃, NH₃ or NH₄ group turns, a measured coupling is an average, and can be far smaller.", "The remaining notes are on the crystal's structure and ground state.", "In a crystal of molecules, the gap in r²SCAN+rVV10 was typically 35 to 45% narrower than by G₀W₀ in our tests."], "caution": "Some of these results are doubtful; see the notes after them.", "structure": {"cell": {"a": 7.172, "c": 6.834}, "sites": [["C", "3a", 0.0141, 0.3908, 0], ["C", "3a", 0.0503, 0.4124, 0.7847], ["H", "3a", 0.0656, 0.1295, 0.7322], ["H", "3a", 0.2215, 0.5138, 0.7515], ["H", "3a", 0.2349, 0.0192, 0.2054], ["H", "3a", 0.2869, 0.1889, 0.3921], ["H", "3a", 0.5223, 0.0361, 0.3857], ["N", "3a", 0.2256, 0.0254, 0.3583], ["N", "3a", 0.2336, 0.0066, 0.775], ["N", "3a", 0.3108, 0.0344, 0.9578], ["N", "3a", 0.4624, 0.4639, 0.4438], ["N", "3a", 0.4898, 0.0292, 0.9601]], "relaxed_in": "r²SCAN+rVV10", "starting_structure": "a measured one from the Crystallography Open Database"}, "values": {"sites": {"C1": {"Vzz_1e21_V_per_m2": 1.45, "asymmetry": 0.87}, "C2": {"Vzz_1e21_V_per_m2": 3.27, "asymmetry": 0.45}, "H1": {"Vzz_1e21_V_per_m2": 2.32, "asymmetry": 0.04, "isotope": "2H", "quadrupole_coupling_size_MHz": 0.16, "highest_NQR_line_MHz": 0.122}, "H2": {"Vzz_1e21_V_per_m2": 2.61, "asymmetry": 0.06, "isotope": "2H", "quadrupole_coupling_size_MHz": 0.181, "highest_NQR_line_MHz": 0.138}, "H3": {"Vzz_1e21_V_per_m2": 2.17, "asymmetry": 0.07, "isotope": "2H", "quadrupole_coupling_size_MHz": 0.15, "highest_NQR_line_MHz": 0.115}, "H4": {"Vzz_1e21_V_per_m2": 2.09, "asymmetry": 0.04, "isotope": "2H", "quadrupole_coupling_size_MHz": 0.145, "highest_NQR_line_MHz": 0.11}, "H5": {"Vzz_1e21_V_per_m2": 2.63, "asymmetry": 0.07, "isotope": "2H", "quadrupole_coupling_size_MHz": 0.182, "highest_NQR_line_MHz": 0.14}, "N1": {"Vzz_1e21_V_per_m2": 3.42, "asymmetry": 0.17, "Vzz_axis": "towards a neighbouring C", "isotope": "14N", "quadrupole_coupling_size_MHz": 1.69, "highest_NQR_line_MHz": 1.34}, "N2": {"Vzz_1e21_V_per_m2": -7.57, "asymmetry": 0.62, "Vzz_axis": "at 40° to its shortest bond (to C)", "isotope": "14N", "quadrupole_coupling_size_MHz": 3.74, "highest_NQR_line_MHz": 3.38}, "N3": {"Vzz_1e21_V_per_m2": -8.07, "asymmetry": 0.66, "Vzz_axis": "at 52° to its shortest bond (to N)", "isotope": "14N", "quadrupole_coupling_size_MHz": 3.99, "highest_NQR_line_MHz": 3.65}, "N4": {"Vzz_1e21_V_per_m2": -7.49, "asymmetry": 0.6, "Vzz_axis": "at 41° to its shortest bond (to C)", "isotope": "14N", "quadrupole_coupling_size_MHz": 3.7, "highest_NQR_line_MHz": 3.33}, "N5": {"Vzz_1e21_V_per_m2": -8.98, "asymmetry": 0.46, "Vzz_axis": "at 52° to its shortest bond (to N)", "isotope": "14N", "quadrupole_coupling_size_MHz": 4.44, "highest_NQR_line_MHz": 3.84}}}, "ground_state": {"method": "r²SCAN+rVV10", "program": "dft", "energy_above_hull_meV_per_atom": 206, "magnetic_order": "none"}, "notes_on_the_results": {"notes": ["By Löwdin's projections, N2's p orbital along the axis of Vzz holds 1.52 electrons, and the two across it 1.15 each on average; N3's p orbital along the axis of Vzz holds 1.45 electrons, and the two across it 1.10 each on average; N5's p orbital along the axis of Vzz holds 1.49 electrons, and the two across it 1.07 each on average. These counts move charge from anions to cations, so they compare only between sites with like neighbours, and to about 0.03 electron. In our tests such counts followed large changes of a gradient, but not always those of about 10%.", "Where the asymmetry is near 1, Vzz's sign and axis say little."]}, "run_times": {"this_property": ["r²SCAN+rVV10 single point with electric field gradients (36 atoms, 150 k-points): 13 s on 16 vCPUs (AMD EPYC).", "r²SCAN+rVV10 single point (36 atoms, 150 k-points): 19 s on 16 vCPUs (AMD EPYC).", "Together these used 8.5 vCPU-minutes."]}}